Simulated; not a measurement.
{"formula": "TlSrAcBr6", "space_group": "P-31c", "property": "Bader charges", "method": {"name": "r²SCAN+rVV10, with Bader's analysis of the density", "program": "our DFT code", "known_error": "In our tests on over 100 crystals, our DFT code's and VASP's mean charges of an element differed by 0.01 e in the median, and by about 0.3 e at most, in perchlorates, where our DFT code's match a calculation with all the electrons."}, "notes": ["A Bader charge is not an oxidation state: in a salt it's usually smaller, and in an alloy it also counts how the atoms share the space.", "Our own script averages the atoms' charges, and gives any maximum of the density on a bond between two like atoms of a non-metal or metalloid to those atoms.", "The values leave out spin–orbit coupling.", "The remaining notes are on the crystal's structure and ground state.", "Without spin–orbit coupling, the gap in r²SCAN+rVV10 of a halide of Tl or Pb is typically about 10% too narrow.", "With spin–orbit coupling a gap in r²SCAN+rVV10 is usually too narrow, so it needn't be nearer the real one than the gap without."], "structure": {"cell": {"a": 7.916, "c": 13.282}, "sites": [["Tl", "2b", 0, 0, 0], ["Sr", "2c", "1/3", "2/3", 0.25], ["Ac", "2d", "2/3", "1/3", 0.25], ["Br", "12i", -0.0001, 0.3602, 0.6244]], "relaxed_in": "r²SCAN+rVV10", "starting_structure": "a calculated one from the Alexandria database"}, "values": {"mean_charges_e": {"Tl": 0.73, "Sr": 1.59, "Ac": 2.17, "Br": -0.75}, "mean_basin_volumes_Å3": {"Tl": 33.9, "Sr": 19.6, "Ac": 25.7, "Br": 45.1}}, "ground_state": {"method": "r²SCAN+rVV10", "program": "our DFT code", "energy_above_hull_meV_per_atom": 107, "magnetic_order": "none"}, "notes_on_the_results": {"notes": ["The basins leave out 3% of the cell, where the density is under 0.001 electrons per bohr³."]}, "run_times": {"this_property": ["Our DFT code, r²SCAN+rVV10 single point with Bader charges (18 atoms, 75 k-points): 41 s on 16 vCPUs (Intel Xeon)."]}}